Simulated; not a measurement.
{"material": "amorphous SiO₂/largely crystalline HfO₂ with an oxide layer of 75% Zr and 25% Sr", "family": "dipole layers between amorphous silica and largely crystalline hafnia", "design": {"dopant": "Sr", "codopant": "Zr", "share": 75}, "added_cations_1e14_per_cm2": {"Sr": 1.81, "Zr": 5.44}, "method": "Learned potentials made this structure. NEP89 quenched the two films, and PET-MAD relaxed them, and then, with every mass set to 25 u, melted the middle of the stack at 5000 K, held it at 3200 K for 4.5 ps, cooled it to 1400 K in 9 ps and then to 100 K, and relaxed it. r²SCAN at 500 eV (PAW, Γ point, dipole correction) then relaxed it for up to 12 steps, towards 0.12 eV/Å. Atoms tagged 0 stayed where the potentials put them, and those tagged 2 moved as one body. The undoped stacks' and crystalline oxides' values were calculated beforehand in the DFT code, with the same PAW files. A threshold shift is the vacuum step of a blank, which is the same stack with a layer of HfO₂, less this stack's.", "check_against_measurements": "This method missed its check: for six elements, differences between mean shifts were 0.32 V off, where 0.25 was allowed and predicting no change gives 0.44. That supports a large change's direction, and not its size. The other quantities are unchecked. Measured with Sr alone, in other stacks: the most negative of five caps of unknown dose (Kirsch et al., Applied Physics Letters, 2008), whose shifts were 0.25 to 0.6 V in size (Sivasubramani et al., VLSI Symposium 2007). No measured shift was compared for Zr.", "limits": "There is no silicon channel, gate metal or fixed charge, and the layer was put at the interface by hand. The potentials have no explicit long-range electrostatics. PET-MAD's energies favour large dipoles more than r²SCAN's do, so it probably exaggerates differences between layers. The slab's free faces can set its gap. The melt's height is fixed by an assumed volume for each oxide, which the added thickness mostly repeats.", "note": "This is one small glass. Its step scatters from glass to glass by 0.6 to 1.2 V, depending on the layer, so only the mean of many is a prediction. A state's shares are as the DFT code divides it among the atoms, and another division would give other shares.", "zero_of_the_shifts": "The blank only adds HfO₂ to HfO₂, which should shift nothing, yet its vacuum step lies 0.26 ± 0.05 V from that of the stack with no layer, for an unknown cause. So the zero of these shifts is unsure by about that much, and those from the blank were mostly more negative than the measured ones.", "threshold_shift_of_all_cells_V": {"mean": -0.429, "standard_error": 0.064, "cells": 127, "mean_from_the_stack_with_no_layer": -0.161}, "r2SCAN": {"vacuum_step_hafnia_less_silica_eV": -1.624, "slab_gap_eV": 3.467, "highest_filled_state_shares": {"O": 0.95, "Si": 0.04, "Hf": 0.0, "Zr": 0.0, "Sr": 0.01}, "lowest_empty_state_shares": {"O": 0.42, "Si": 0.01, "Hf": 0.25, "Zr": 0.31, "Sr": 0.01}, "threshold_shift_V": 0.131, "largest_force_left_eV_per_angstrom": 0.193, "dopants": {"Sr": {"effective_coordination_number": 4.72, "oxygen_bond_angstrom": 2.479, "share_of_its_oxygens_on_Si": 0.64, "share_of_its_oxygens_on_Hf": 0.27}, "Zr": {"effective_coordination_number": 5.27, "oxygen_bond_angstrom": 2.067, "share_of_its_oxygens_on_Si": 0.31, "share_of_its_oxygens_on_Hf": 0.62}}, "Si_O_Si_bridges": 43, "oxygens_on_one_Si": 10, "O_O_bonds": 0}, "HSE06_on_that_structure": {"vacuum_step_hafnia_less_silica_eV": -1.749, "slab_gap_eV": 4.559}, "structure_from_the_learned_potentials": {"cell_angstrom": [10.5, 10.5, 29.0], "elements": "O Si Si O O Si Si O O Si O O Si O O O O O Si O O O O O O O O O Si O O Si O O O Si Si O O O Si O O O Si O O Si O O Si Si Si O Si O O O O Si O O Si Si Si O Si Si O O O O Hf Hf O Hf Hf O O O Hf Hf O O O O O O O O O O Hf O O O Hf Hf Hf O O O O O O Hf O Hf O O O O O O O O O Hf Hf Hf O O O Hf O O O Hf O O Hf Hf Hf O O Hf O O Hf O O Hf O Hf Zr O O O Zr O O Sr O O O Zr O Zr Zr Zr O O O Sr O O", "tags": "1000101111101001001100001010101011101111000010000101110001101010001001101211121122121222121222211212211122211212112222212111111212112122221111221111111111111111111111", "positions_angstrom": [[10.206, 0.094, 9.831], [2.773, 7.508, 6.029], [5.548, 6.995, 6.833], [3.584, 1.217, 7.774], [2.695, 1.935, 10.291], [3.217, 6.475, 8.54], [10.368, 4.678, 10.451], [1.866, 10.41, 11.904], [3.36, 10.064, 9.693], [6.423, 8.316, 12.91], [8.168, 2.512, 9.126], [2.497, 7.604, 7.629], [2.228, 9.4, 10.686], [8.548, 8.969, 5.871], [0.393, 4.509, 6.608], [0.496, 5.809, 14.235], [6.854, 7.806, 7.345], [10.115, 5.268, 8.971], [3.73, 1.102, 9.357], [1.073, 7.234, 17.974], [9.142, 8.653, 8.442], [6.147, 5.694, 6.072], [2.276, 0.732, 5.642], [8.913, 0.657, 7.409], [1.269, 3.929, 10.291], [10.33, 0.14, 5.264], [3.209, 8.524, 11.727], [8.212, 4.478, 7.315], [10.246, 4.807, 13.231], [4.796, 1.503, 5.492], [8.696, 4.724, 13.771], [2.027, 4.667, 6.562], [3.289, 6.663, 10.15], [7.339, 9.457, 12.118], [5.14, 1.906, 9.641], [0.05, 9.358, 8.862], [5.352, 3.512, 9.465], [5.275, 8.938, 13.916], [5.252, 0.29, 11.705], [3.464, 6.216, 12.779], [6.69, 4.342, 6.772], [7.545, 0.778, 5.148], [4.416, 7.71, 5.877], [2.776, 3.269, 6.152], [6.793, 0.226, 11.225], [5.593, 3.934, 7.915], [2.401, 5.958, 5.594], [9.656, 5.201, 7.424], [9.346, 6.672, 6.813], [7.624, 1.648, 11.627], [8.824, 0.057, 5.876], [2.732, 3.482, 10.746], [3.733, 4.724, 13.381], [1.149, 8.531, 9.848], [1.202, 10.078, 5.969], [2.55, 5.073, 8.05], [4.798, 6.534, 8.194], [10.393, 5.601, 11.77], [4.0, 4.185, 10.017], [6.364, 1.635, 5.905], [6.56, 3.928, 10.489], [6.475, 1.238, 7.487], [7.831, 2.949, 10.643], [3.366, 1.736, 6.259], [7.773, 1.135, 8.471], [0.888, 9.844, 7.56], [3.99, 7.106, 11.555], [8.456, 7.984, 7.137], [6.737, 3.186, 5.66], [2.912, 3.751, 12.313], [7.226, 0.104, 9.654], [1.851, 8.677, 5.376], [4.773, 3.415, 19.685], [4.657, 2.349, 23.426], [0.57, 9.877, 17.849], [9.833, 6.049, 18.551], [1.144, 8.737, 19.546], [2.906, 1.201, 23.85], [2.667, 10.019, 20.164], [9.966, 10.074, 20.191], [2.904, 10.267, 22.323], [6.409, 10.265, 22.321], [3.138, 6.92, 16.412], [4.656, 3.602, 21.844], [5.786, 10.016, 16.717], [6.409, 8.892, 23.791], [9.907, 8.891, 23.802], [8.168, 8.854, 21.84], [4.586, 4.856, 18.13], [2.904, 6.453, 23.851], [6.442, 2.227, 19.963], [4.657, 0.878, 22.035], [9.904, 5.011, 22.327], [8.156, 6.13, 22.031], [6.408, 1.2, 23.849], [3.076, 9.552, 14.819], [8.332, 8.763, 19.757], [4.656, 7.6, 23.423], [1.113, 6.714, 15.852], [1.148, 8.854, 21.84], [8.159, 3.604, 21.842], [9.888, 2.311, 20.04], [5.054, 7.547, 18.311], [8.189, 4.724, 18.236], [1.156, 0.881, 22.034], [2.903, 5.013, 22.329], [4.655, 6.127, 22.036], [3.148, 1.181, 18.105], [7.925, 7.205, 18.607], [6.408, 3.642, 23.797], [2.85, 4.412, 14.761], [8.158, 0.881, 22.031], [6.483, 9.609, 20.131], [2.844, 7.538, 19.805], [1.155, 3.602, 21.847], [2.902, 8.893, 23.791], [6.406, 6.452, 23.85], [8.158, 2.348, 23.425], [6.406, 5.014, 22.326], [6.429, 5.923, 18.243], [4.657, 8.852, 21.84], [4.669, 0.193, 19.049], [2.915, 4.834, 20.166], [8.141, 3.36, 19.711], [0.59, 0.998, 14.843], [9.955, 4.788, 20.166], [8.256, 10.018, 18.224], [8.158, 7.6, 23.422], [3.081, 9.688, 17.322], [9.902, 3.64, 23.801], [4.406, 8.743, 16.127], [1.208, 3.418, 19.693], [1.153, 7.601, 23.424], [6.371, 4.869, 20.108], [9.903, 6.448, 23.852], [9.907, 10.262, 22.325], [9.906, 1.197, 23.852], [1.154, 6.128, 22.036], [4.443, 8.897, 19.765], [6.586, 5.692, 16.237], [3.034, 2.372, 19.776], [2.903, 6.09, 18.444], [2.906, 3.642, 23.802], [1.155, 2.347, 23.429], [1.397, 10.076, 15.932], [4.959, 2.259, 17.87], [1.122, 1.909, 18.249], [1.223, 4.803, 18.152], [6.484, 0.652, 18.302], [5.577, 7.445, 11.752], [8.174, 2.014, 18.075], [4.954, 3.66, 15.895], [10.02, 7.532, 19.951], [9.254, 3.591, 11.017], [0.61, 8.437, 15.245], [1.934, 2.529, 14.515], [2.806, 1.85, 16.235], [9.847, 0.915, 18.574], [3.758, 10.282, 12.996], [8.126, 6.085, 15.054], [3.35, 1.563, 13.611], [5.235, 4.397, 13.676], [0.382, 3.315, 13.287], [10.306, 1.156, 11.888], [7.438, 7.468, 13.836], [9.62, 6.279, 16.451]]}, "structure_after_r2SCAN": {"cell_angstrom": [10.5, 10.5, 29.0], "elements": "O Si Si O O Si Si O O Si O O Si O O O O O Si O O O O O O O O O Si O O Si O O O Si Si O O O Si O O O Si O O Si O O Si Si Si O Si O O O O Si O O Si Si Si O Si Si O O O O Hf Hf O Hf Hf O O O Hf Hf O O O O O O O O O O Hf O O O Hf Hf Hf O O O O O O Hf O Hf O O O O O O O O O Hf Hf Hf O O O Hf O O O Hf O O Hf Hf Hf O O Hf O O Hf O O Hf O Hf Zr O O O Zr O O Sr O O O Zr O Zr Zr Zr O O O Sr O O", "tags": "1000101111101001001100001010101011101111000010000101110001101010001001101211121122121222121222211212211122211212112222212111111212112122221111221111111111111111111111", "positions_angstrom": [[10.197, 0.095, 9.831], [2.773, 7.508, 6.029], [5.548, 6.995, 6.833], [3.584, 1.217, 7.774], [2.626, 2.124, 10.165], [3.217, 6.475, 8.54], [10.383, 4.782, 10.486], [1.906, 10.583, 11.884], [3.346, 10.167, 9.733], [6.346, 8.463, 12.829], [8.188, 2.519, 9.096], [2.497, 7.604, 7.629], [2.204, 9.498, 10.704], [8.548, 8.969, 5.871], [0.393, 4.509, 6.608], [0.617, 5.894, 14.204], [6.854, 7.806, 7.345], [10.115, 5.268, 8.971], [3.697, 1.198, 9.358], [0.612, 7.708, 17.79], [9.142, 8.653, 8.442], [6.147, 5.694, 6.072], [2.276, 0.732, 5.642], [8.913, 0.657, 7.409], [1.408, 4.307, 10.468], [10.33, 0.14, 5.264], [3.111, 8.579, 11.772], [8.212, 4.478, 7.315], [10.257, 4.947, 13.235], [4.796, 1.503, 5.492], [8.746, 4.778, 13.841], [2.027, 4.667, 6.562], [3.258, 6.754, 10.125], [7.325, 9.59, 12.119], [5.114, 1.984, 9.668], [0.05, 9.358, 8.862], [5.392, 3.579, 9.477], [5.226, 9.062, 13.875], [5.22, 0.373, 11.688], [3.541, 6.203, 12.693], [6.69, 4.342, 6.772], [7.545, 0.778, 5.148], [4.416, 7.71, 5.877], [2.776, 3.269, 6.152], [6.76, 0.33, 11.212], [5.593, 3.934, 7.915], [2.401, 5.958, 5.594], [9.656, 5.201, 7.424], [9.346, 6.672, 6.813], [7.607, 1.738, 11.603], [8.824, 0.057, 5.876], [2.806, 3.618, 10.753], [3.956, 4.769, 13.33], [1.16, 8.579, 9.867], [1.202, 10.078, 5.969], [2.55, 5.073, 8.05], [4.798, 6.534, 8.194], [10.201, 5.743, 11.77], [4.084, 4.32, 10.044], [6.364, 1.635, 5.905], [6.642, 4.002, 10.445], [6.475, 1.238, 7.487], [7.9, 3.007, 10.6], [3.366, 1.736, 6.259], [7.773, 1.135, 8.471], [0.888, 9.844, 7.56], [3.95, 7.207, 11.516], [8.456, 7.984, 7.137], [6.737, 3.186, 5.66], [3.165, 3.667, 12.332], [7.202, 0.143, 9.658], [1.851, 8.677, 5.376], [4.264, 3.834, 19.508], [4.21, 2.828, 23.232], [0.316, 10.448, 17.66], [9.389, 6.503, 18.352], [0.721, 9.174, 19.338], [2.459, 1.68, 23.656], [2.181, 10.518, 19.946], [9.554, 10.528, 19.98], [2.457, 10.746, 22.128], [5.962, 10.744, 22.127], [2.728, 7.219, 16.325], [4.21, 4.081, 21.65], [5.386, 10.479, 16.655], [5.962, 9.372, 23.597], [9.46, 9.37, 23.608], [7.721, 9.333, 21.645], [4.182, 5.278, 17.993], [2.458, 6.932, 23.657], [5.986, 2.694, 19.776], [4.21, 1.357, 21.841], [9.457, 5.491, 22.133], [7.709, 6.609, 21.837], [5.961, 1.679, 23.655], [2.903, 9.671, 14.809], [7.923, 9.197, 19.56], [4.209, 8.079, 23.229], [0.741, 7.115, 15.711], [0.702, 9.333, 21.645], [7.712, 4.083, 21.648], [9.406, 2.75, 19.865], [4.732, 7.986, 18.106], [7.768, 5.133, 18.015], [0.709, 1.36, 21.84], [2.456, 5.492, 22.135], [4.208, 6.606, 21.842], [2.601, 1.461, 18.14], [7.52, 7.63, 18.411], [5.961, 4.121, 23.603], [3.119, 4.39, 14.709], [7.712, 1.36, 21.837], [6.06, 9.993, 19.894], [2.426, 7.978, 19.614], [0.709, 4.082, 21.653], [2.456, 9.372, 23.597], [5.96, 6.931, 23.656], [7.712, 2.827, 23.23], [5.96, 5.493, 22.132], [6.015, 6.325, 18.084], [4.211, 9.331, 21.645], [4.261, 0.73, 19.102], [2.474, 5.261, 19.989], [7.683, 3.814, 19.531], [0.577, 1.107, 14.314], [9.49, 5.252, 19.971], [7.871, 10.466, 18.048], [7.711, 8.079, 23.228], [2.858, 9.852, 17.456], [9.455, 4.119, 23.606], [4.169, 8.988, 16.196], [0.737, 3.89, 19.531], [0.706, 8.08, 23.229], [5.964, 5.313, 19.934], [9.456, 6.927, 23.657], [9.46, 10.741, 22.13], [9.46, 1.676, 23.658], [0.707, 6.608, 21.841], [3.99, 9.352, 19.514], [6.159, 6.039, 16.102], [2.527, 2.799, 19.706], [2.458, 6.484, 18.275], [2.46, 4.122, 23.608], [0.709, 2.826, 23.235], [1.188, 10.403, 15.715], [4.325, 2.643, 17.758], [0.656, 2.465, 18.097], [0.777, 5.279, 17.99], [6.054, 1.073, 18.225], [5.522, 7.626, 11.651], [7.69, 2.463, 17.87], [5.155, 3.719, 15.817], [9.6, 7.98, 19.762], [9.36, 3.568, 10.965], [0.252, 8.797, 15.022], [2.003, 2.663, 14.323], [2.249, 1.769, 16.154], [9.422, 1.39, 18.377], [3.748, 10.394, 13.018], [7.766, 6.127, 14.905], [3.618, 1.642, 13.816], [5.499, 4.602, 13.622], [0.489, 3.503, 13.157], [10.211, 1.111, 11.95], [7.37, 7.533, 13.653], [9.242, 6.6, 16.209]]}, "run_times": ["melt and quench of 2 cells with the learned potential PET-MAD, 64 runs (166 atoms): 2,000 to 5,212 s each on 4 vCPUs (AMD EPYC, Intel Xeon).", "r²SCAN relaxation, 128 runs (166 atoms): 101 to 847 s each on 16 vCPUs (AMD EPYC, Intel Xeon).", "HSE06 single point, 4 runs (166 atoms): 490 to 643 s each on 16 vCPUs (AMD EPYC)."]}